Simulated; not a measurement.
{"formula": "Ba3Ag5", "space_group": "Cmcm", "property": "relaxed structure and formation energy", "method": {"name": "r²SCAN", "program": "dft", "known_error": "On alloys and other crystals with few anions or none in our tests, it missed measured formation enthalpies by 0.05 eV per atom and volumes by 1.5% on average. Its competing phases and elements may have used any of our builds. Put on one zero, their energies agreed within 0.13 meV per atom in nine of ten, but about one magnetic run in fifty ended in another state."}, "notes": ["A learned potential took the relaxation's first steps, and DFT finished it. No distortion of lower symmetry was looked for, except any that an order of spins or orbitals brings, so the crystal may be unstable against one.", "The hull is built from a list of measured and predicted phases of these elements, in the same method. Most of those were relaxed by a learned potential and then loosely by DFT, which in a few left the potential's cell as it was.", "In our tests the cohesive energies of 22 transition metals missed by 0.4 eV per atom on average, and a compound carries its elements' errors in proportion.", "The states at the Fermi level are averaged over about 0.1 eV.", "A label such as Ba1 counts that element's sites, in the structure's order.", "The formation energy is relative to bcc Ba and fcc Ag.", "Our list of phases has no other structure of this formula, so none was compared."], "values": {"formation_energy_eV_per_atom": -0.28, "energy_above_hull_meV_per_atom": 5, "cohesive_energy_eV_per_atom": 2.84, "band_gap_eV": 0.0, "states_at_fermi_level_per_eV_per_atom": 0.45, "unenhanced_sommerfeld_coefficient_mJ_per_K2_per_mol_of_atoms": 1.05, "density_g_per_cm3": 6.27, "volume_Å3_per_atom": 31.5, "magnetic_order": "none", "dimensions_of_bonding": 3, "is_polar": false, "nearest_neighbours_Å": {"Ag–Ag": 2.8, "Ba–Ag": 3.45}, "neighbours": {"Ba1": "9 Ag at 3.45 to 3.56 Å", "Ba2": "11 Ag at 3.47 to 3.75 Å", "Ag1": "2 Ag at 2.87 Å (112° apart) and 7 Ba (2 at 3.46, 1 at 3.56 and 4 at 3.75 Å)", "Ag2": "3 Ag (1 at 2.80 and 2 at 2.82 Å) and 6 Ba at 3.45 to 3.60 Å", "Ag3": "3 Ag (2 at 2.82 and 1 at 2.87 Å) and 6 Ba at 3.48 to 3.59 Å"}, "lowest_mixture_of_other_formulas": [{"formula": "BaAg2", "space_group": "P6/mmm", "share_of_atoms": 0.75, "formation_energy_eV_per_atom": -0.291, "structure_is_from": "the Materials Project"}, {"formula": "BaAg", "space_group": "Pnma", "share_of_atoms": 0.25, "formation_energy_eV_per_atom": -0.267, "structure_is_from": "the Materials Project"}], "energy_above_that_mixture_meV_per_atom": 5}, "structure": {"cell": {"a": 4.827, "b": 12.084, "c": 17.284}, "sites": [["Ba", "4c", 0, 0.1003, 0.25], ["Ba", "8f", 0, 0.3775, 0.0921], ["Ag", "4c", 0, 0.8057, 0.25], ["Ag", "8f", 0, 0.0903, 0.0506], ["Ag", "8f", 0, 0.3276, 0.6125]], "relaxed_in": "r²SCAN", "before_relaxation": {"source": "a guess, made by putting other elements into another crystal's structure, and relaxing or resizing it with learned potentials", "space_group": "Cmcm", "cell": {"a": 4.818, "b": 12.048, "c": 17.328}, "sites": [["Ba", "4c", 0, 0.0969, 0.25], ["Ba", "8f", 0, 0.3731, 0.0897], ["Ag", "4c", 0, 0.8048, 0.25], ["Ag", "8f", 0, 0.0861, 0.0532], ["Ag", "8f", 0, 0.3305, 0.6153]]}}, "notes_on_the_results": {"notes": ["The BaAg₂ in the mixture lies 7 meV per atom below a measured form, which is in space group Imma (COD 2009180).", "The relaxed crystal is itself among the listed phases, one built by analogy with a form of Ba₃Ag₃Au₂.", "No lower state came from starting with parallel or opposed spins."]}, "run_times": {"relaxation_and_ground_state": ["The learned potential PET-MAD, first guess at the structure, which DFT may not use (16 atoms): 14 s on 4 vCPUs (Intel Xeon).", "r²SCAN single point, 3 runs (16 atoms): from 15 s (80 k-points, light settings) to 47 s (96 k-points, light settings) on 4 vCPUs, summing to 1.8 min.", "r²SCAN single point, 9 runs: from 9 s (16 atoms, 80 k-points, spin-polarised, light settings) to 2.6 min (32 atoms, 48 k-points, spin-polarised, light settings) on 16 vCPUs, summing to 5.7 min.", "r²SCAN relaxation (16 atoms, 96 k-points, 4 steps): 15 s on 16 vCPUs (AMD EPYC).", "r²SCAN single point with band energies (16 atoms, 120 k-points, bands at 112 k-points): 31 s on 16 vCPUs (AMD EPYC).", "Together these used 1.8 vCPU-hours."]}}